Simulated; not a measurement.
{"material": "amorphous SiO₂/largely crystalline HfO₂ with an oxide layer of 50% Dy and 50% Ti", "family": "dipole layers between amorphous silica and largely crystalline hafnia", "design": {"dopant": "Dy", "codopant": "Ti", "share": 50}, "added_cations_1e14_per_cm2": {"Dy": 3.63, "Ti": 3.63}, "method": "Learned potentials made this structure. NEP89 quenched the two films, and PET-MAD relaxed them, and then, with every mass set to 25 u, melted the middle of the stack at 5000 K, held it at 3200 K for 4.5 ps, cooled it to 1400 K in 9 ps and then to 100 K, and relaxed it. r²SCAN in our DFT code at 500 eV (PAW, Γ point, dipole correction) then relaxed it for up to 12 steps, towards 0.12 eV/Å. Atoms tagged 0 stayed where the potentials put them, and those tagged 2 moved as one body. The undoped stacks' and crystalline oxides' values were calculated beforehand in our DFT code, with the same PAW files. A threshold shift is the vacuum step of a blank, which is the same stack with a layer of HfO₂, less this stack's. The learned potential is poor for open 4f shells, so it melted Y in place of Dy, and only the DFT relaxation tells the two apart. There Dy is trivalent, with its 4f electrons held in the core, so their levels are left out of the gap.", "check_against_measurements": "This method missed its check: for six elements, differences between mean shifts were 0.32 V off, where 0.25 was allowed and predicting no change gives 0.44. That supports a large change's direction, and not its size. The other quantities are unchecked. Measured with Dy alone, in other stacks: about −0.25 V from a 1 nm cap, of which an unknown share reached the interface (Van Elshocht et al., Journal of Vacuum Science and Technology B 27, 209, 2009). Measured with Ti alone, in other stacks: about +0.25 V for 1 nm of its oxide (Maeng et al., Applied Physics Letters 96, 082905, 2010).", "limits": "There is no silicon channel, gate metal or fixed charge, and the layer was put at the interface by hand. The potentials have no explicit long-range electrostatics. PET-MAD's energies favour large dipoles more than r²SCAN's do, so it probably exaggerates differences between layers. The slab's free faces can set its gap. The melt's height is fixed by an assumed volume for each oxide, which the added thickness mostly repeats.", "note": "This is one small glass. Its step scatters from glass to glass by 0.6 to 1.2 V, depending on the layer, so only the mean of many is a prediction. A state's shares are as our DFT code divides it among the atoms, and another division would give other shares.", "caution": "Some of these results are doubtful; see the notes after them.", "zero_of_the_shifts": "The blank only adds HfO₂ to HfO₂, which should shift nothing, yet its vacuum step lies 0.26 ± 0.05 V from that of the stack with no layer, for an unknown cause. So the zero of these shifts is unsure by about that much, and those from the blank were mostly more negative than the measured ones. This layer's mean shift is negative from the blank and positive from the stack with no layer, so the calculation doesn't show which way it moves a threshold.", "threshold_shift_of_all_cells_V": {"mean": -0.219, "standard_error": 0.068, "cells": 127, "mean_from_the_stack_with_no_layer": 0.053}, "r2SCAN": {"vacuum_step_hafnia_less_silica_eV": -2.688, "slab_gap_eV": 2.832, "highest_filled_state_shares": {"Si": 0.03, "O": 0.96, "Hf": 0.0, "Ti": 0.0, "Dy": 0.01}, "lowest_empty_state_shares": {"Si": 0.0, "O": 0.21, "Hf": 0.03, "Ti": 0.76, "Dy": 0.0}, "threshold_shift_V": 1.144, "largest_force_left_eV_per_angstrom": 0.468, "dopants": {"Dy": {"effective_coordination_number": 4.95, "oxygen_bond_angstrom": 2.242, "share_of_its_oxygens_on_Si": 0.44, "share_of_its_oxygens_on_Hf": 0.5}, "Ti": {"effective_coordination_number": 4.25, "oxygen_bond_angstrom": 1.871, "share_of_its_oxygens_on_Si": 0.33, "share_of_its_oxygens_on_Hf": 0.53}}, "Si_O_Si_bridges": 43, "oxygens_on_one_Si": 11, "O_O_bonds": 0}, "structure_from_the_learned_potentials": {"cell_angstrom": [10.5, 10.5, 29.0], "elements": "Si O Si Si Si O O O O Si O O Si O O O O O Si O O Si O O Si Si O Si O Si O O O O Si O O Si O Si O O O Si Si O Si Si Si O Si O O O Si O O O O O O O O Si O O O O O Si O O Hf O Hf O O O O O O Hf O O O Hf Hf O Hf O O Hf Hf Hf O O Hf O Hf O O Hf Hf Hf O Hf O O O Hf O O Hf Hf Hf O O O O O O Hf O O Hf O O O O O O O O O O Hf O O Hf Hf O O O O O O Ti O O O Ti O O O Dy Dy Dy O O O Ti Dy O O Ti O", "tags": "0000100111000100000111001101100111011011100001101100001110011011110010002212121222122121222221112111211221222211221221211221112222211111121111111111111111111111111111", "positions_angstrom": [[8.664, 9.329, 6.377], [10.185, 8.838, 6.316], [7.684, 6.596, 6.23], [7.259, 2.282, 8.656], [8.111, 7.471, 11.796], [2.057, 10.131, 6.298], [5.978, 1.662, 7.862], [5.162, 5.029, 10.734], [6.905, 7.01, 12.791], [2.76, 2.346, 9.225], [9.453, 3.037, 5.383], [3.985, 9.291, 7.773], [4.941, 5.082, 6.403], [10.424, 10.017, 10.255], [10.035, 4.465, 7.632], [1.264, 8.725, 8.362], [8.048, 9.364, 7.897], [1.68, 3.224, 8.429], [7.469, 8.053, 8.696], [4.276, 1.012, 12.162], [3.763, 7.402, 9.92], [1.082, 6.641, 14.111], [6.226, 5.941, 5.887], [8.746, 0.332, 5.767], [5.256, 4.311, 9.296], [3.294, 7.71, 11.469], [8.416, 2.32, 7.541], [0.621, 1.071, 14.173], [4.139, 3.145, 9.416], [5.539, 1.998, 6.316], [4.389, 0.881, 6.046], [8.943, 6.076, 11.583], [0.099, 7.331, 10.188], [0.563, 10.09, 14.775], [3.386, 0.126, 7.087], [2.226, 1.85, 10.683], [0.502, 4.854, 10.135], [2.026, 5.938, 6.251], [1.995, 8.633, 11.138], [4.935, 10.064, 11.597], [6.76, 3.77, 9.099], [6.88, 1.986, 5.394], [7.811, 8.13, 5.629], [4.512, 8.522, 9.074], [0.859, 4.606, 8.546], [0.389, 2.122, 15.429], [2.91, 2.006, 12.134], [1.22, 8.806, 6.74], [4.323, 4.885, 12.115], [8.822, 9.034, 19.342], [9.922, 4.499, 6.003], [8.8, 5.603, 5.608], [1.813, 5.718, 7.852], [5.887, 7.891, 8.556], [0.015, 6.045, 11.158], [1.578, 5.562, 15.262], [8.816, 8.749, 12.513], [4.932, 5.23, 8.007], [3.539, 5.602, 5.785], [4.78, 9.832, 10.035], [2.318, 7.744, 14.068], [0.9, 5.006, 5.487], [7.748, 1.457, 9.925], [0.83, 8.756, 9.948], [7.761, 8.101, 10.298], [0.837, 6.039, 12.572], [4.967, 3.49, 6.092], [1.839, 7.519, 5.998], [10.225, 7.265, 14.646], [8.409, 1.913, 5.97], [7.998, 6.759, 7.844], [3.024, 1.074, 8.331], [6.152, 5.344, 22.091], [7.263, 3.594, 21.8], [4.471, 0.321, 19.254], [9.984, 0.091, 21.603], [7.829, 1.552, 16.629], [7.594, 1.845, 23.614], [6.181, 10.343, 18.193], [4.785, 1.841, 23.566], [9.984, 3.587, 21.599], [3.487, 0.091, 23.19], [7.69, 6.28, 15.555], [2.015, 0.09, 21.798], [7.265, 0.096, 21.801], [2.017, 8.904, 18.131], [0.9, 1.841, 22.08], [5.775, 5.369, 20.071], [0.902, 8.841, 22.082], [2.343, 8.842, 23.612], [2.342, 1.844, 23.606], [8.739, 3.591, 23.188], [0.901, 5.34, 22.081], [7.121, 2.285, 18.301], [4.655, 9.576, 15.342], [0.703, 1.88, 19.898], [6.152, 8.845, 22.089], [3.184, 0.027, 17.69], [10.026, 7.18, 19.455], [0.216, 5.339, 20.002], [4.736, 0.094, 21.607], [4.677, 7.046, 19.507], [2.035, 5.419, 17.159], [8.739, 0.093, 23.19], [7.596, 5.342, 23.617], [10.052, 3.524, 19.399], [10.037, 1.842, 23.559], [4.786, 5.343, 23.565], [2.014, 7.091, 21.799], [6.149, 1.844, 22.09], [5.015, 6.785, 14.997], [3.311, 3.738, 16.586], [3.488, 7.09, 23.191], [3.485, 3.591, 23.19], [10.019, 0.157, 19.501], [9.982, 7.09, 21.599], [4.785, 8.841, 23.562], [0.789, 8.853, 19.929], [2.342, 5.341, 23.611], [5.258, 1.736, 17.194], [8.726, 1.706, 19.383], [8.741, 7.092, 23.19], [7.595, 8.848, 23.616], [5.851, 1.944, 19.924], [4.454, 3.774, 19.521], [3.37, 5.436, 18.92], [4.734, 7.092, 21.606], [10.037, 5.339, 23.556], [4.734, 3.591, 21.607], [2.014, 3.593, 21.794], [10.037, 8.836, 23.558], [7.569, 9.165, 16.381], [0.613, 10.457, 17.85], [6.046, 8.557, 19.981], [3.371, 2.103, 19.211], [7.216, 8.531, 18.265], [0.887, 7.039, 17.996], [7.264, 7.095, 21.806], [6.159, 0.186, 16.05], [7.178, 5.448, 17.278], [8.378, 3.974, 18.222], [8.43, 6.722, 18.338], [5.879, 6.969, 17.85], [5.762, 3.957, 17.954], [3.032, 7.577, 16.86], [6.588, 4.114, 15.631], [6.168, 1.43, 13.22], [3.398, 3.541, 12.26], [7.325, 2.658, 12.972], [5.338, 4.734, 13.349], [6.412, 5.978, 14.231], [7.338, 0.486, 14.376], [3.42, 6.248, 12.16], [1.963, 1.509, 13.33], [8.598, 2.401, 14.798], [1.878, 1.861, 17.344], [8.783, 0.265, 11.331], [0.88, 3.854, 17.878], [5.136, 1.868, 14.741], [9.777, 1.256, 13.226], [3.744, 8.029, 15.193], [9.166, 9.022, 14.685], [3.507, 8.792, 19.481], [6.446, 10.422, 12.02], [5.009, 3.187, 16.08], [4.304, 8.732, 12.293]]}, "structure_after_r2SCAN": {"cell_angstrom": [10.5, 10.5, 29.0], "elements": "Si O Si Si Si O O O O Si O O Si O O O O O Si O O Si O O Si Si O Si O Si O O O O Si O O Si O Si O O O Si Si O Si Si Si O Si O O O Si O O O O O O O O Si O O O O O Si O O Hf O Hf O O O O O O Hf O O O Hf Hf O Hf O O Hf Hf Hf O O Hf O Hf O O Hf Hf Hf O Hf O O O Hf O O Hf Hf Hf O O O O O O Hf O O Hf O O O O O O O O O O Hf O O Hf Hf O O O O O O Ti O O O Ti O O O Dy Dy Dy O O O Ti Dy O O Ti O", "tags": "0000100111000100000111001101100111011011100001101100001110011011110010002212121222122121222221112111211221222211221221211221112222211111121111111111111111111111111111", "positions_angstrom": [[8.664, 9.329, 6.377], [10.185, 8.838, 6.316], [7.684, 6.596, 6.23], [7.259, 2.282, 8.656], [8.121, 7.514, 11.692], [2.057, 10.131, 6.298], [5.978, 1.662, 7.862], [5.184, 4.996, 10.785], [6.744, 7.099, 12.441], [2.768, 2.355, 9.203], [9.453, 3.037, 5.383], [3.985, 9.291, 7.773], [4.941, 5.082, 6.403], [10.35, 10.094, 10.107], [10.035, 4.465, 7.632], [1.264, 8.725, 8.362], [8.048, 9.364, 7.897], [1.68, 3.224, 8.429], [7.469, 8.053, 8.696], [4.428, 1.186, 11.93], [3.739, 7.541, 10.051], [1.256, 6.873, 13.821], [6.226, 5.941, 5.887], [8.746, 0.332, 5.767], [5.26, 4.322, 9.306], [3.152, 7.886, 11.614], [8.416, 2.32, 7.541], [0.742, 1.164, 13.994], [4.14, 3.158, 9.42], [5.539, 1.998, 6.316], [4.389, 0.881, 6.046], [8.916, 6.094, 11.547], [0.038, 7.417, 10.148], [0.544, 10.25, 14.73], [3.386, 0.126, 7.087], [2.218, 1.884, 10.663], [0.467, 4.882, 10.107], [2.026, 5.938, 6.251], [1.938, 8.837, 11.048], [5.043, 10.175, 11.516], [6.76, 3.776, 9.099], [6.88, 1.986, 5.394], [7.811, 8.13, 5.629], [4.512, 8.522, 9.074], [0.859, 4.606, 8.546], [0.561, 2.421, 15.058], [3.002, 2.041, 12.052], [1.22, 8.806, 6.74], [4.245, 4.969, 12.109], [8.852, 9.753, 18.956], [9.922, 4.499, 6.003], [8.8, 5.603, 5.608], [1.813, 5.718, 7.852], [5.887, 7.891, 8.556], [-0.026, 6.104, 11.052], [2.057, 5.878, 14.829], [8.842, 8.718, 12.506], [4.932, 5.23, 8.007], [3.539, 5.602, 5.785], [4.89, 9.856, 9.984], [2.337, 8.079, 13.444], [0.9, 5.006, 5.487], [7.705, 1.501, 9.966], [0.785, 8.84, 9.892], [7.838, 8.201, 10.25], [0.823, 6.141, 12.431], [4.967, 3.49, 6.092], [1.839, 7.519, 5.998], [10.483, 7.33, 14.666], [8.409, 1.913, 5.97], [7.998, 6.759, 7.844], [3.024, 1.074, 8.331], [6.13, 6.077, 21.625], [7.242, 4.327, 21.335], [4.507, 0.984, 18.79], [9.963, 0.825, 21.137], [7.949, 2.217, 16.17], [7.572, 2.578, 23.149], [6.226, 11.063, 17.75], [4.763, 2.575, 23.101], [9.962, 4.32, 21.133], [3.466, 0.824, 22.724], [7.675, 7.075, 15.17], [1.993, 0.824, 21.332], [7.243, 0.83, 21.335], [2.035, 9.64, 17.544], [0.878, 2.574, 21.614], [5.769, 6.087, 19.615], [0.88, 9.575, 21.617], [2.321, 9.576, 23.146], [2.321, 2.577, 23.14], [8.718, 4.325, 22.722], [0.88, 6.073, 21.615], [7.175, 3.005, 17.789], [4.844, 10.104, 14.898], [0.728, 2.607, 19.454], [6.131, 9.579, 21.623], [3.276, 0.735, 17.178], [10.095, 7.918, 19.007], [0.269, 6.064, 19.543], [4.714, 0.828, 21.141], [4.66, 7.75, 19.058], [2.079, 6.116, 16.763], [8.717, 0.827, 22.724], [7.574, 6.076, 23.151], [10.09, 4.241, 18.943], [10.015, 2.576, 23.093], [4.764, 6.076, 23.1], [1.992, 7.825, 21.333], [6.127, 2.578, 21.624], [4.974, 7.261, 14.729], [3.461, 4.281, 16.262], [3.466, 7.824, 22.725], [3.464, 4.325, 22.724], [10.054, 0.884, 19.038], [9.96, 7.824, 21.133], [4.764, 9.574, 23.096], [0.822, 9.579, 19.457], [2.321, 6.074, 23.146], [5.393, 2.454, 16.655], [8.769, 2.424, 18.898], [8.72, 7.825, 22.725], [7.574, 9.581, 23.15], [5.89, 2.679, 19.437], [4.509, 4.437, 19.014], [3.412, 6.147, 18.413], [4.713, 7.825, 21.14], [10.016, 6.073, 23.09], [4.713, 4.325, 21.141], [1.993, 4.326, 21.328], [10.016, 9.57, 23.093], [7.651, 9.799, 16.056], [0.673, 11.195, 17.422], [5.973, 9.347, 19.544], [3.417, 2.756, 18.796], [7.238, 9.251, 17.914], [0.951, 7.738, 17.549], [7.242, 7.828, 21.34], [6.282, 0.839, 15.612], [7.23, 6.165, 16.928], [8.434, 4.712, 17.815], [8.493, 7.47, 17.898], [5.916, 7.692, 17.465], [5.833, 4.683, 17.511], [2.975, 8.332, 16.22], [6.768, 4.805, 15.292], [6.355, 1.832, 12.779], [3.361, 3.601, 12.251], [7.486, 3.113, 12.57], [5.128, 4.925, 13.487], [6.353, 6.353, 14.031], [7.542, 0.99, 13.972], [3.386, 6.317, 12.107], [2.2, 1.373, 13.27], [8.854, 2.783, 14.282], [1.964, 2.56, 16.909], [8.818, 0.285, 11.293], [0.915, 4.559, 17.41], [5.341, 2.353, 14.264], [10.008, 1.405, 12.934], [3.849, 8.644, 14.605], [9.218, 8.992, 14.625], [3.486, 9.464, 18.934], [6.541, 10.502, 11.958], [5.077, 3.864, 15.473], [4.308, 8.941, 12.319]]}, "notes_on_the_results": {"known_limit": "Where our DFT code holds a lanthanide's 4f shell in the core, it uses pslibrary's PAW files with an added f projector. That projector was set by agreement with VASP, so a repeat in VASP isn't wholly independent. "}, "run_times": ["melt and quench of 2 cells with the learned potential PET-MAD, 64 runs (166 atoms): 2,446 to 5,198 s each on 4 vCPUs (AMD EPYC, Intel Xeon).", "r²SCAN relaxation in our DFT code, 127 runs (166 atoms): 114 to 1,018 s each on 16 vCPUs (AMD EPYC, Intel Xeon).", "HSE06 single point in our DFT code, 4 runs (166 atoms): 541 to 1,932 s each on 16 vCPUs (AMD EPYC, Intel Xeon)."]}